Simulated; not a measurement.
{"formula": "Nd5Co19B6", "space_group": "P6/mmm", "property": "optical response and colour of a metal", "method": {"name": "r²SCAN", "program": "our DFT code", "known_error": "In our tests on 21 metals, its reflectance near 633 nm missed the measured one by 4 percentage points in the median, but by 19 to 28 in copper, TiN and AuAl₂, and in an earlier test by 38 in VN."}, "notes": ["The spectrum is that of independent particles, without local fields or spin–orbit coupling. The free electrons' damping isn't calculated, but taken as 0.1 eV. The transitions between bands are smeared by 0.1 eV, and their lifetimes, which would smooth peaks and dips, are left out.", "A reflectance is a flat surface's at normal incidence, and the colour is that of its mirror reflection in daylight. They and ε are means over polarisations. The film is free-standing and has that mean ε, and the sunlight is AM1.5G. The sphere is far smaller than the wavelength, and a value for a range is a mean over photon energy.", "These are the figures of the magnetic order that is given, and can change much with that order. The plasma energy and colour can be far off if the moments are false. Its magnetic order, with its orbitals, has less symmetry than the structure, and so adds to any difference between polarisations. Domains, or warmth, would average that part out. The 4f electrons of Nd are held in the core, so every transition from or to them is missing.", "The lowest plasmon is taken as the first energy at which ε₁ rises through zero with an ε₂ under 2, or under 5 if that zero is sharp. The strongest peak of energy loss can lie far higher. Over 8 eV ε₁ often grazes zero, so the plasmon can be many eV wide, and another zero could have counted. Its energy hasn't been tested against measurement.", "The remaining notes are on the crystal's structure and ground state.", "Nd is calculated as trivalent, with its 4f electrons held in the core, so their moment and levels are left out. Its PAW file is pslibrary's, regenerated with an added f projector that was set by agreement with VASP.", "r²SCAN puts the magnetic metals Cr, Fe and Co too low in energy beside many of their compounds, so one that has been made can seem unstable, most of all where that element is among its competing phases.", "r²SCAN can give a metal moments that are too large, or that the real one lacks, and can choose the wrong order."], "caution": "The crystal's structure or ground state is in some doubt; see the notes after the results.", "structure": {"cell": {"a": 5.121, "c": 16.457}, "sites": [["Nd", "1a", 0, 0, 0], ["Nd", "2e", 0, 0, 0.2043], ["Nd", "2e", 0, 0, 0.4086], ["Co", "3g", 0.5, 0, 0.5], ["Co", "4h", "1/3", "2/3", 0.2054], ["Co", "6i", 0.5, 0, 0.0872], ["Co", "6i", 0.5, 0, 0.3239], ["B", "2c", "1/3", "2/3", 0], ["B", "4h", "1/3", "2/3", 0.4127]], "relaxed_in": "r²SCAN", "starting_structure": "a measured one from the Crystallography Open Database"}, "values": {"unscreened_plasma_energy_of_free_electrons_eV": 1.9, "least_unscreened_plasma_energy_over_polarisations_eV": 1.81, "polarisation_of_plasmon_and_onset": "across c", "lowest_plasmon_eV": 14.79, "interband_onset_eV": null, "reflectance_percent": {"450 nm": 54, "550 nm": 56, "633 nm": 58, "650 nm": 59}, "permittivity_at_633_nm": {"ε1": -2.6, "ε2": 24}, "interband_ε2": {"0.5 eV": 88, "0.75 eV": 59, "1 eV": 45, "1.25 eV": 35, "1.5 eV": 32, "2 eV": 23, "3 eV": 16, "5 eV": 7.4}, "plasmonic_quality_−ε1/ε2_at_633_nm": 0.11, "colour_CIELAB": {"L*": 80, "a*": 1, "b*": 2, "C*": 3}, "sunlight_absorbed_by_an_opaque_piece_percent": 40, "daylight_through_a_10_nm_film_percent": 21, "width_of_hyperbolic_range_eV": 0.0, "absorption_of_a_small_sphere_in_water_um2_per_um3": {"400 to 700 nm": 14, "700 to 1350 nm": 4.2}, "mean_interband_ε2_from_800_to_2500_nm": 48}, "ground_state": {"method": "r²SCAN", "program": "our DFT code", "energy_above_hull_meV_per_atom": 72, "magnetic_order_without_4f_moments": "ferromagnetic", "kind_of_order_is_decided_in_this_method": false}, "notes_on_the_results": {"notes": ["The free electrons' plasma energy is 1.90 eV (1.9 across c and 1.8 along c). The plasmon is given for light polarised across c, where the crystal conducts best. That polarisation's ε₁ first rises through zero at 0.62 eV, but with an ε₂ of 68 that is too damped to count as a plasmon. The lowest zero that is sharp, or has little loss, is the plasmon at 14.79 eV.", "For light polarised across c, the ε₂ of the transitions between bands is already over 1 at 0.3 eV, the lowest energy that is looked at, so no onset is given. A clear window, in which it stays under 1 just above the plasmon, is looked for only where the plasmon lies under 5 eV.", "At 633 nm, depending on the polarisation, it reflects 59% across c and 57% along c, a contrast of 2 points.", "The absorption of a small sphere of it in water has no strong, clear peak between 0.5 and 5 eV, but rises to 60 μm² per μm³ by 5 eV. The sphere's plasmon needs ε₁ near −3.5 and a small ε₂.", "From 1.01 eV to 1.65 eV, ε₁ is negative for one polarisation and positive for another, and that is the widest of several such stretches. But to count as hyperbolic it has to be larger in size than ε₂ in both, and no such range is 0.05 eV wide. Within that stretch it comes nearest at 1.44 eV, where ε is 3.7 + 32i across c and −5.8 + 34i along c.", "The remaining notes are on the crystal's structure and ground state.", "The magnetic order is undecided, since no other order was obtained on this structure.", "A distortion to a lower symmetry strains the crystal by up to 0.3% and shifts atoms by up to 0.02 Å, which is averaged out in the structure that is given."]}, "run_times": {"this_property": ["Our DFT code, r²SCAN single point with independent-particle optics (30 atoms, 240 k-points, 449 bands, k·p interpolation between the k-points, spin-polarised): 11 min on 16 vCPUs (AMD EPYC)."]}}